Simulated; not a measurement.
{"formula": "CsAgPuCl5", "space_group": "C2/c", "property": "magnetic ground state among collinear orders", "method": {"name": "r²SCAN+U (U = 1 eV on Pu)", "program": "dft", "known_error": "Our tests don't give its error for the magnetic order of a compound of Np or Pu, and it can choose the wrong order, or give one to a crystal that really has none."}, "notes": ["The moments are spins alone, and a site's is that within a sphere whose radius is about 0.4 of its atom's shortest bond.", "The values with spin–orbit coupling rest on a further run, with no atom moved and the spins started along c. All the others leave it out. A small change in an actinide's spin doesn't show that the coupling matters little.", "The moments on plutonium are the spins alone, without the orbital moment, which opposes the spin and is usually as large or larger. The real moments on plutonium, and their order, may be quite different, or they may vanish. With five 5f electrons plutonium's real moment is about 1 μB at most, and with six it is zero, so a larger spin here doesn't mean a larger real moment.", "With spin–orbit coupling a gap in r²SCAN+U is usually too narrow, so it needn't be nearer the real one than the gap without."], "caution": "Some of these results are doubtful; see the notes after them.", "structure": {"cell": {"a": 8.992, "b": 12.552, "c": 10.39, "beta": 109.54}, "sites": [["Cs", "4e", 0, 0.3476, 0.25], ["Ag", "4e", 0, 0.6867, 0.25], ["Pu", "4a", 0, 0, 0], ["Cl", "4e", 0, 0.0723, 0.25], ["Cl", "8f", 0.1011, 0.1997, 0.589], ["Cl", "8f", 0.1962, 0.4327, 0.9382]], "relaxed_in": "r²SCAN+U (U = 1 eV on Pu)", "starting_structure": "a calculated one from the Alexandria database"}, "values": {"magnetic_order": "ferromagnetic", "kind_of_order_is_decided_in_this_method": false, "net_moment_μB_per_formula_unit": 5.0, "magnetisation_T": 0.21, "site_moments_μB": {"Pu": 4.72}, "with_spin_orbit": {"sizes_of_spin_moments_μB": {"Pu": 4.57}, "net_spin_moment_μB_per_formula_unit": 4.86}, "without_it_on_the_same_k_points": {"sizes_of_spin_moments_μB": {"Pu": 4.72}, "net_spin_moment_μB_per_formula_unit": 5.0}, "list_of_orders": [{"order": "parallel spins", "energy_meV_per_magnetic_atom": 0}, {"order": "spins opposed in none of the Pu–Pu pairs at 5.19 Å and half at 7.72 Å", "energy_meV_per_magnetic_atom": 0.1}, {"order": "spins opposed in none of the Pu–Pu pairs at 5.19 Å and all at 7.72 Å", "energy_meV_per_magnetic_atom": 0.1}, {"order": "spins opposed in half of the Pu–Pu pairs at 5.19 Å and none at 7.72 Å", "energy_meV_per_magnetic_atom": 1.4}, {"order": "spins opposed in all of the Pu–Pu pairs at 5.19 Å and all at 7.72 Å", "energy_meV_per_magnetic_atom": 2.6}]}, "ground_state": {"method": "r²SCAN+U", "program": "dft", "energy_above_hull_meV_per_atom": 28}, "notes_on_the_results": {"notes": ["By their coarse meshes of k-points, the list's energies can be several meV off.", "The magnetic order is undecided, since the lowest states are too close to rank with confidence. One of them has opposed spins and no net moment, and the values are for another. The pairs that Cl bridges at over 140° are Pu–Cl–Pu at 5.19 Å (141°).", "This is the lowest state found from seven collinear starts. The list's distances and energies, per Pu, are from rougher runs with fewer k-points, on the structure relaxed from parallel spins. With the full k-points, and relaxed only where that promised a gain, the best other state lies 0.1 meV per Pu higher. In the rougher runs, an opposed order at +2.6 meV per Pu has a gap in r²SCAN+U that is 0.10 eV wider than parallel spins'. The list leaves out further states, from +1.4 up.", "The electrons with a U may settle in several states, and this is the lowest that a search found in this cell."]}}